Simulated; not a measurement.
{"series": "The ions of PdH₂₋ₙ(acac)ₙ, in the gas", "what_changes": "the number of H ligands that acac replaces, n", "about": "These values are gathered from the members' own records, and the series may have further members that aren't given here. A pair of members is compared in the methods that have both. The methods disagree on it if two put it in opposite orders, each by more than any stated margin, and it's otherwise too close to tell if one is within that margin. Signs are counted likewise. A percentage is null where the mean size is within the margin. Agreement between methods doesn't show that they're right.", "quantities": [{"quantity": "the vertical ionisation energy, in eV", "methods_and_checks": ["Single points in PySCF, in a triple-zeta basis with diffuse functions (quadruple zeta for CCSD(T)), on ωB97X-D3(BJ) structures, with a shared spin–orbit shift and, unless the value is vertical, zero-point energy. A member may never have been made. The check that follows covers only the members that are marked as within it. On 24 measured vertical ionisation energies of transition metals' compounds (d⁰ and d¹⁰ halides and oxides, metallocenes and two carbonyls), ωB97M-V is off by a mean of 0.22 eV (2.3%), which passes the limit of 5% that was set beforehand, as do its trends."], "members": [{"member": "PdH2", "note": "In the reference determinant of CCSD(T), PdH2⁺ at the neutral's structure is a mixture of spins (⟨S²⟩ is 0.93, against 0.75 for a pure doublet), which makes CCSD(T) and B2GP-PLYP-D3(BJ) less sure. One start of PdH2 rearranged or fell apart, and ended 1.8 eV lower in the search's def2-SVP. The values are for the intact form.", "ωB97M-V": 9.24, "PBE0-D3(BJ)": 9.25, "r²SCAN-D4": 9.22, "B2GP-PLYP-D3(BJ)": 9.42, "CCSD(T)": 8.97}, {"member": "PdH(acac)", "ωB97M-V": 8.46, "PBE0-D3(BJ)": 8.39, "r²SCAN-D4": 8.28, "B2GP-PLYP-D3(BJ)": 8.57}, {"member": "Pd(acac)2", "ωB97M-V": 8.12, "PBE0-D3(BJ)": 7.65, "r²SCAN-D4": 7.33, "B2GP-PLYP-D3(BJ)": 8.19}], "agreement": {"margin": 0.05, "all methods": {"on_each_member's_sign": {"agree": 3, "disagree": 0}, "on_each_pair's_order": {"agree": 3, "disagree": 0}}, "PBE0-D3(BJ) against ωB97M-V": {"on_each_member's_sign": {"agree": 3, "disagree": 0}, "on_each_pair's_order": {"agree": 3, "disagree": 0}, "mean_difference": -0.177, "mean_absolute_difference_as_percent_of_the_mean_size": 2.1, "mean_absolute_difference_in_changes_between_members_as_percent_of_their_mean_size": 42.9}, "r²SCAN-D4 against ωB97M-V": {"on_each_member's_sign": {"agree": 3, "disagree": 0}, "on_each_pair's_order": {"agree": 3, "disagree": 0}, "mean_difference": -0.33, "mean_absolute_difference_as_percent_of_the_mean_size": 3.8, "mean_absolute_difference_in_changes_between_members_as_percent_of_their_mean_size": 68.7}, "B2GP-PLYP-D3(BJ) against ωB97M-V": {"on_each_member's_sign": {"agree": 3, "disagree": 0}, "on_each_pair's_order": {"agree": 3, "disagree": 0}, "mean_difference": 0.12, "mean_absolute_difference_as_percent_of_the_mean_size": 1.4, "mean_absolute_difference_in_changes_between_members_as_percent_of_their_mean_size": 9.8}}}, {"quantity": "the adiabatic ionisation energy, in eV", "methods_and_checks": ["Single points in PySCF, in a triple-zeta basis with diffuse functions (quadruple zeta for CCSD(T)), on ωB97X-D3(BJ) structures, with a shared spin–orbit shift and, unless the value is vertical, zero-point energy. A member may never have been made. Each ion has the lowest form that any start reached. Other isomers weren't searched for, and may lie lower. The check that follows covers only the members that are marked as within it. On 23 measured adiabatic ionisation energies of transition metals' compounds (small oxides, carbonyls, Cp compounds and three monofluorides), ωB97M-V is off by a mean of 0.22 eV (2.9%), which passes the limit of 5% that was set beforehand, as do its trends."], "members": [{"member": "PdH2", "note": "PdH2⁺ has 1 new H–H contact at a bonding distance (0.79 Å). So this value isn't comparable with an intact ion's. One start of PdH2 rearranged or fell apart, and ended 1.8 eV lower in the search's def2-SVP. The values are for the intact form.", "ωB97M-V": 6.51, "PBE0-D3(BJ)": 6.77, "r²SCAN-D4": 7.16, "B2GP-PLYP-D3(BJ)": 6.59, "CCSD(T)": 6.61}, {"member": "PdH(acac)", "note": "PdH(acac)⁺ has 1 stretched or broken Pd–H bond (2.93 Å) and 1 new O–H contact at a bonding distance (0.97 Å). So this value isn't comparable with an intact ion's.", "ωB97M-V": 6.46, "PBE0-D3(BJ)": 6.6, "r²SCAN-D4": 7.01, "B2GP-PLYP-D3(BJ)": 6.66}, {"member": "Pd(acac)2", "note": "In r²SCAN-D4 the adiabatic ionisation energy is above the vertical one, by up to 0.12 eV in electronic energy, which a method's own lowest structures and states couldn't give. These are single points on ωB97X-D3(BJ)'s, so at least one of the two values is poor there.", "ωB97M-V": 7.83, "PBE0-D3(BJ)": 7.64, "r²SCAN-D4": 7.4, "B2GP-PLYP-D3(BJ)": 7.88}], "agreement": {"margin": 0.05, "all methods": {"on_each_member's_sign": {"agree": 3, "disagree": 0}, "on_each_pair's_order": {"agree": 2, "disagree": 1}}, "PBE0-D3(BJ) against ωB97M-V": {"on_each_member's_sign": {"agree": 3, "disagree": 0}, "on_each_pair's_order": {"agree": 2, "disagree": 0, "too_close_to_tell": 1}, "mean_difference": 0.07, "mean_absolute_difference_as_percent_of_the_mean_size": 2.8, "mean_absolute_difference_in_changes_between_members_as_percent_of_their_mean_size": 32.8}, "r²SCAN-D4 against ωB97M-V": {"on_each_member's_sign": {"agree": 3, "disagree": 0}, "on_each_pair's_order": {"agree": 2, "disagree": 0, "too_close_to_tell": 1}, "mean_difference": 0.257, "mean_absolute_difference_as_percent_of_the_mean_size": 7.8, "mean_absolute_difference_in_changes_between_members_as_percent_of_their_mean_size": 78.8}, "B2GP-PLYP-D3(BJ) against ωB97M-V": {"on_each_member's_sign": {"agree": 3, "disagree": 0}, "on_each_pair's_order": {"agree": 2, "disagree": 0, "too_close_to_tell": 1}, "mean_difference": 0.11, "mean_absolute_difference_as_percent_of_the_mean_size": 1.6, "mean_absolute_difference_in_changes_between_members_as_percent_of_their_mean_size": 10.9}}}, {"quantity": "the adiabatic electron affinity, in eV", "methods_and_checks": ["Single points in PySCF, in a triple-zeta basis with diffuse functions (quadruple zeta for CCSD(T)), on ωB97X-D3(BJ) structures, with a shared spin–orbit shift and, unless the value is vertical, zero-point energy. A member may never have been made. Each ion has the lowest form that any start reached. Other isomers weren't searched for, and may lie lower. The check that follows covers only the members that are marked as within it. On 36 measured adiabatic electron affinities of transition metals' compounds (mostly oxides and carbonyls, with only two halides), ωB97M-V is off by a mean of 0.20 eV (9.8%), which passes the limit of 12% that was set beforehand, as do its trends."], "members": [{"member": "PdH2", "note": "One start of PdH2 rearranged or fell apart, and ended 1.8 eV lower in the search's def2-SVP. The values are for the intact form.", "ωB97M-V": 2.28, "PBE0-D3(BJ)": 2.14, "r²SCAN-D4": 2.08, "B2GP-PLYP-D3(BJ)": 2.17, "CCSD(T)": 2.29}, {"member": "PdH(acac)", "ωB97M-V": 1.71, "PBE0-D3(BJ)": 1.63, "r²SCAN-D4": 1.6, "B2GP-PLYP-D3(BJ)": 1.62}, {"member": "Pd(acac)2", "ωB97M-V": 1.17, "PBE0-D3(BJ)": 0.97, "r²SCAN-D4": 0.78, "B2GP-PLYP-D3(BJ)": 1.06}], "agreement": {"margin": 0.05, "all methods": {"on_each_member's_sign": {"agree": 3, "disagree": 0}, "on_each_pair's_order": {"agree": 3, "disagree": 0}}, "PBE0-D3(BJ) against ωB97M-V": {"on_each_member's_sign": {"agree": 3, "disagree": 0}, "on_each_pair's_order": {"agree": 3, "disagree": 0}, "mean_difference": -0.14, "mean_absolute_difference_as_percent_of_the_mean_size": 8.1, "mean_absolute_difference_in_changes_between_members_as_percent_of_their_mean_size": 10.8}, "r²SCAN-D4 against ωB97M-V": {"on_each_member's_sign": {"agree": 3, "disagree": 0}, "on_each_pair's_order": {"agree": 3, "disagree": 0}, "mean_difference": -0.233, "mean_absolute_difference_as_percent_of_the_mean_size": 13.6, "mean_absolute_difference_in_changes_between_members_as_percent_of_their_mean_size": 25.2}, "B2GP-PLYP-D3(BJ) against ωB97M-V": {"on_each_member's_sign": {"agree": 3, "disagree": 0}, "on_each_pair's_order": {"agree": 3, "disagree": 0}, "mean_difference": -0.103, "mean_absolute_difference_as_percent_of_the_mean_size": 6.0, "mean_absolute_difference_in_changes_between_members_as_percent_of_their_mean_size": 1.8}}}, {"quantity": "the peak of the total cross section for ionisation by electrons, in Å²", "methods_and_checks": ["The binary-encounter-Bethe (BEB) model, on PySCF's Hartree–Fock orbitals with its threshold moved to DFT's ionisation energy, or on G₀W₀'s levels from ωB97X-D3(BJ). Both have core potentials beyond Ne. On 1 measured peak cross section of a transition metal's compound, BEB on Hartree–Fock's levels is off by 0.30 Å² (2.0%), but that is too few to judge."], "members": [{"member": "PdH2", "note": "One start of PdH2 rearranged or fell apart, and ended 1.8 eV lower in the search's def2-SVP. The values are for the intact form.", "BEB on Hartree–Fock's levels": 5.92, "BEB on G₀W₀'s levels": 7.22}, {"member": "PdH(acac)", "BEB on Hartree–Fock's levels": 19.0, "BEB on G₀W₀'s levels": 22.9}, {"member": "Pd(acac)2", "BEB on Hartree–Fock's levels": 31.9, "BEB on G₀W₀'s levels": 38.8}], "agreement": {"BEB on G₀W₀'s levels against BEB on Hartree–Fock's levels": {"on_each_member's_sign": {"agree": 3, "disagree": 0}, "on_each_pair's_order": {"agree": 3, "disagree": 0}, "mean_difference": 4.03, "mean_absolute_difference_as_percent_of_the_mean_size": 21.3, "mean_absolute_difference_in_changes_between_members_as_percent_of_their_mean_size": 21.6}}}, {"quantity": "the mean static electronic polarisability, in Å³", "methods_and_checks": ["ωB97M-V without its VV10 term, in PySCF, with all electrons in x2c-TZVPPall and diffuse functions. The polarisability is the electronic part alone, from the dipole in small static fields. The check that follows covers only the members that are marked as within it. On 16 measured polarisabilities (of hydrides, halides, three metallocenes and OsO4), ωB97M-V is off by a mean of 0.31 Å³ (3.6%), which passes the limit of 6% that was set beforehand, as do its trends."], "members": [{"member": "PdH2", "note": "One start of PdH2 rearranged or fell apart, and ended 1.8 eV lower in the search's def2-SVP. The values are for the intact form.", "ωB97M-V": 5.67}, {"member": "PdH(acac)", "ωB97M-V": 15.9}, {"member": "Pd(acac)2", "ωB97M-V": 26.9}]}]}